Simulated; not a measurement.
{"formula": "CaBr2", "space_group": "P4_2/mnm", "property": "lattice thermal conductivity", "of": {"temperature_K": 300}, "method": {"name": "harmonic phonons by finite displacements in r²SCAN+rVV10", "program": "Our DFT code for the forces and phonopy 4.13 for the interpolation, with our own scripts for the force constants and sums", "known_error": "In our tests of r²SCAN, 11 of 136 crystals with a measured structure had an imaginary mode, and in 7 crystals whose lowest mode was at 20i to 73i cm⁻¹, VASP's lay within 9 cm⁻¹ of it."}, "notes": ["The remaining notes are on the crystal's structure and ground state.", "A measured crystal that otherwise matches it is reported with a distortion to a lower symmetry, which the calculated one lacks.", "A real form can lie above another if it is made at high pressure or temperature. DFT can also misrank two forms, as r²SCAN puts rutile above anatase, and hcp Co above bcc.", "The gap of a halide in r²SCAN+rVV10 is typically 25 to 35% too narrow, by our tests."], "caution": "Some of these results are doubtful; see the notes after them.", "values": {"conductivity_W_per_m_K": null}, "structure": {"cell": {"a": 6.761, "c": 4.334}, "sites": [["Ca", "2a", 0, 0, 0], ["Br", "4f", 0.3013, 0.3013, 0]], "relaxed_in": "r²SCAN+rVV10", "starting_structure": "a calculated one from the Materials Project"}, "ground_state": {"method": "r²SCAN+rVV10", "program": "our DFT code", "energy_above_hull_meV_per_atom": 12, "magnetic_order": "none"}, "notes_on_the_results": {"notes": ["No conductivity was calculated, since the Boltzmann equation needs every phonon to be real.", "There are imaginary modes at 1 of the 16 wavevectors that were calculated. The lowest calculated mode is 21i cm⁻¹ at Γ. It has 100% of its kinetic energy on Br, and moves the atoms mostly perpendicular to c. Br moves furthest. So the crystal would probably distort at 0 K, unless zero-point motion prevents it. Heat can make such a structure stable, which harmonic phonons can't show.", "The remaining notes are on the crystal's structure and ground state.", "The crystal lies 12 meV per atom above another structure of this formula, one from Alexandria in space group R-3m.", "Another structure of this formula, a measured one (COD 4031227) in space group Pnnm, lies 6 meV per atom below the crystal."]}, "run_times": {"this_property": ["Our DFT code, r²SCAN+rVV10 single point, 17 runs: from 7 s (6 atoms, 64 k-points) to 22 s (12 atoms, 32 k-points) on 4 vCPUs (AMD EPYC), summing to 4.0 min.", "Our DFT code, r²SCAN+rVV10 single point, 39 runs: from 6 s (24 atoms, 16 k-points) to 27 s (48 atoms, 8 k-points) on 16 vCPUs (AMD EPYC), summing to 10 min.", "Our DFT code, r²SCAN DFPT permittivity and Born charges with their ground state (6 atoms, 48 k-points, further k-points of its own for the field's response): 13 s on 4 vCPUs (AMD EPYC).", "phonopy, phonon spectrum and thermal properties from given force constants (6 atoms): 1 s on 4 vCPUs (Intel Xeon).", "phonopy, phonon density of states from given force constants (6 atoms): 2 s on 4 vCPUs (Intel Xeon).", "Together these used 3.1 vCPU-hours."]}}